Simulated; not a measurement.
{"formula": "La2CuAu", "space_group": "P2_1/m", "property": "plasma frequency and Fermi velocity", "method": {"name": "r²SCAN", "program": "The DFT code and BoltzTraP2 26.3.1", "known_error": "In our tests on 28 metals, its plasma frequencies missed the measured ones by 13% in the median and were mostly too high, most of all in the magnets Fe and FeSn, at 1.7 and 2.6 times the measured."}, "notes": ["BoltzTraP2 interpolated the bands from 5684 irreducible k-points. The sums over the Fermi surface are at 300 K, without spin–orbit coupling. The plasma frequency is Drude's, unscreened. All electrons are taken to have one mean free path λ, which isn't calculated. Correlations that make electrons heavier are left out."], "structure": {"cell": {"a": 6.039, "b": 4.703, "c": 7.924, "beta": 109.48}, "sites": [["La", "2e", 0.2236, 0.25, 0.4332], ["La", "2e", 0.2337, 0.25, 0.9317], ["Cu", "2e", 0.6463, 0.25, 0.2896], ["Au", "2e", 0.6601, 0.25, 0.7872]], "relaxed_in": "r²SCAN", "starting_structure": "a calculated one from the Alexandria database"}, "values": {"plasma_frequency_eV": 3.45, "rms_fermi_velocity_1e5_m_per_s": 4.43, "resistivity_times_mean_free_path_1e-16_ohm_m2": 19.5, "lowest_plasma_frequency_eV": 3.32, "highest_plasma_frequency_eV": 3.59, "resistivity_times_mean_free_path_along_best_axis_1e-16_ohm_m2": 17.9, "resistivity_times_mean_free_path_along_worst_axis_1e-16_ohm_m2": 20.4}, "ground_state": {"method": "r²SCAN", "program": "dft", "energy_above_hull_meV_per_atom": 18, "magnetic_order": "none"}, "notes_on_the_results": {"notes": ["The plasma frequency is 3.59 eV at 6° from the normal to the bc plane, 3.45 along b and 3.32 at 6° from c, with a root mean square of 3.45. On their own k-mesh, these sums have 0.62 states per eV and atom at the Fermi level.", "The resistivity times λ is 17.9 × 10⁻¹⁶ Ω m² at 5° from the normal to the bc plane, 20.2 along b and 20.4 at 5° from c, with a harmonic mean of 19.5.", "The remaining notes are on the crystal's structure and ground state.", "Another structure of this formula, one from OQMD in space group Pmn2_1, lies 6 meV per atom below the crystal."]}, "run_times": {"this_property": ["r²SCAN single point with band energies, 14 runs (8 atoms, 210 k-points): from 11 s (bands at 104 k-points) to 38 s (bands at 320 k-points) on 16 vCPUs, summing to 5.6 min.", "BoltzTraP2, band interpolation and Boltzmann transport, 4 runs (8 atoms): from 2 s (7 bands, 104 irreducible k-points) to 16 s (8 bands, 2,038 irreducible k-points) on 4 vCPUs (AMD EPYC), summing to 25 s.", "BoltzTraP2, band interpolation and Boltzmann transport (8 atoms, 8 bands, 5,684 irreducible k-points): 72 s on 32 vCPUs (AMD EPYC).", "Together these used 2.2 vCPU-hours."]}}